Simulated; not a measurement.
{"series": "Loss of Br from TeBrZ as a radical, in the gas", "what_changes": "the ligand Z, which stays", "about": "These values are gathered from the members' own records, and the series may have further members that aren't given here. A pair of members is compared in the methods that have both. The methods disagree on it if two put it in opposite orders, each by more than any stated margin, and it's otherwise too close to tell if one is within that margin. Signs are counted likewise. A percentage is null where the mean size is within the margin. Agreement between methods doesn't show that they're right.", "quantities": [{"quantity": "the reaction's enthalpy at 298 K, in kJ/mol", "methods_and_checks": ["Single points, in Gaussian bases, on PBE0-D3(BJ) structures, with shared vibrational and spin–orbit terms. CCSD(T) is in a triple-zeta basis, with MP2's correction to quadruple zeta. A member may never have been made. The check that follows covers only the members that are marked as within it. On 36 measured main-group bond enthalpies (nearly all to H, halogens or alkyls, and none of them to Ga or In), ωB97M-V is off by a mean of 10 kJ/mol (3.1%), and passes the marks that were set beforehand."], "members": [{"member": "TeHBr (Z = H)", "note": "It's within the check. TeH has a degenerate ground state, whose spin–orbit lowering (about 22 kJ/mol to first order) is treated only roughly, and may be missed in part or wholly. Every method shares that error.", "ωB97M-V": 189.7, "PBE0-D3(BJ)": 205.8, "r²SCAN-D4": 203.1, "ωB97M(2)": 200.9, "CCSD(T)": 196.2}, {"member": "TeMeBr (Z = Me)", "note": "It's within the check. TeMe has a degenerate ground state, whose spin–orbit lowering (about 22 kJ/mol to first order) is treated only roughly, and may be missed in part or wholly. Every method shares that error.", "ωB97M-V": 200.8, "PBE0-D3(BJ)": 216.0, "r²SCAN-D4": 214.1, "ωB97M(2)": 212.7, "CCSD(T)": 208.1}, {"member": "TeClBr (Z = Cl)", "note": "It's within the check. TeCl has a degenerate ground state, whose spin–orbit lowering (about 22 kJ/mol to first order) is treated only roughly, and may be missed in part or wholly. Every method shares that error.", "ωB97M-V": 190.7, "PBE0-D3(BJ)": 207.6, "r²SCAN-D4": 207.4, "ωB97M(2)": 202.7, "CCSD(T)": 198.3}, {"member": "TeBr2 (Z = Br)", "note": "It's within the check. TeBr has a degenerate ground state, whose spin–orbit lowering (about 23 kJ/mol to first order) is treated only roughly, and may be missed in part or wholly. Every method shares that error.", "ωB97M-V": 187.7, "PBE0-D3(BJ)": 204.4, "r²SCAN-D4": 203.7, "ωB97M(2)": 199.8, "CCSD(T)": 195.4}], "agreement": {"margin": 4.0, "all methods": {"on_each_member's_sign": {"agree": 4, "disagree": 0}, "on_each_pair's_order": {"agree": 3, "disagree": 0, "too_close_to_tell": 3}}, "PBE0-D3(BJ) against ωB97M-V": {"on_each_member's_sign": {"agree": 4, "disagree": 0}, "on_each_pair's_order": {"agree": 3, "disagree": 0, "too_close_to_tell": 3}, "mean_difference": 16.2, "mean_absolute_difference_as_percent_of_the_mean_size": 8.4, "mean_absolute_difference_in_changes_between_members_as_percent_of_their_mean_size": 14.1}, "r²SCAN-D4 against ωB97M-V": {"on_each_member's_sign": {"agree": 4, "disagree": 0}, "on_each_pair's_order": {"agree": 3, "disagree": 0, "too_close_to_tell": 3}, "mean_difference": 14.9, "mean_absolute_difference_as_percent_of_the_mean_size": 7.7, "mean_absolute_difference_in_changes_between_members_as_percent_of_their_mean_size": 31.8}, "ωB97M(2) against ωB97M-V": {"on_each_member's_sign": {"agree": 4, "disagree": 0}, "on_each_pair's_order": {"agree": 3, "disagree": 0, "too_close_to_tell": 3}, "mean_difference": 11.8, "mean_absolute_difference_as_percent_of_the_mean_size": 6.1, "mean_absolute_difference_in_changes_between_members_as_percent_of_their_mean_size": 6.9}, "CCSD(T) against ωB97M-V": {"on_each_member's_sign": {"agree": 4, "disagree": 0}, "on_each_pair's_order": {"agree": 3, "disagree": 0, "too_close_to_tell": 3}, "mean_difference": 7.28, "mean_absolute_difference_as_percent_of_the_mean_size": 3.8, "mean_absolute_difference_in_changes_between_members_as_percent_of_their_mean_size": 9.7}}}, {"quantity": "the length of the bond that breaks, in Å", "methods_and_checks": ["Relaxed in PBE0-D3(BJ), in the DFT code. On 33 measured gas-phase bond lengths, PBE0-D3(BJ) is off by a mean of 0.009 Å (0.5%), and passes the marks that were set beforehand."], "members": [{"member": "TeHBr (Z = H)", "PBE0-D3(BJ)": 2.485}, {"member": "TeMeBr (Z = Me)", "PBE0-D3(BJ)": 2.489}, {"member": "TeClBr (Z = Cl)", "PBE0-D3(BJ)": 2.47}, {"member": "TeBr2 (Z = Br)", "PBE0-D3(BJ)": 2.474}]}]}